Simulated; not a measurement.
{"formula": "Sc8PTe3S3", "space_group": "R-3m", "property": "relaxed structure and formation energy", "method": {"name": "r²SCAN", "program": "dft", "known_error": "On compounds other than oxides and halides in our tests, it missed measured formation enthalpies by 0.06 eV per atom and volumes by 1.6% on average. Its competing phases and elements may have used any of our builds. Put on one zero, their energies agreed within 0.13 meV per atom in nine of ten, but about one magnetic run in fifty ended in another state."}, "notes": ["A learned potential took the relaxation's first steps, and DFT finished it. No distortion of lower symmetry was looked for, except any that an order of spins or orbitals brings, so the crystal may be unstable against one.", "The values with spin–orbit coupling rest on a further run, with no atom moved. All the others leave it out.", "The hull is built from a list of measured and predicted phases of these elements, in the same method. Most of those were relaxed by a learned potential and then loosely by DFT, which in a few left the potential's cell as it was.", "In our tests the cohesive energies of 22 transition metals missed by 0.4 eV per atom on average, and a compound carries its elements' errors in proportion.", "The states at the Fermi level are averaged over about 0.1 eV.", "A label such as Sc1 counts that element's sites, in the structure's order.", "The formation energy is relative to hcp Sc (ferromagnetic in r²SCAN, unlike the real metal; the moments lower that metal by about 40 meV per Sc atom), black P (measured enthalpies usually start from red P or else from white P, which lies higher), trigonal Te and orthorhombic S₈.", "Our list of phases has no other structure of this formula, so none was compared."], "values": {"formation_energy_eV_per_atom": -1.576, "energy_above_hull_meV_per_atom": 76, "cohesive_energy_eV_per_atom": 4.99, "band_gap_eV": 0.0, "states_at_fermi_level_per_eV_per_atom": 0.37, "unenhanced_sommerfeld_coefficient_mJ_per_K2_per_mol_of_atoms": 0.88, "density_g_per_cm3": 4.36, "volume_Å3_per_atom": 22.09, "magnetic_order": "none", "formation_energy_with_spin_orbit_eV_per_atom": -1.572, "band_gap_with_spin_orbit_eV": 0.0, "states_at_fermi_level_with_spin_orbit_per_eV_per_atom": 0.37, "dimensions_of_bonding": 3, "is_polar": false, "nearest_neighbours_Å": {"Sc–S": 2.55, "Sc–P": 2.58, "Sc–Te": 2.93}, "neighbours": {"Sc1": "3 S at 2.55 Å, 3 Te at 2.98 Å and 3 Sc at 3.43 Å [ScS₃Te₃ octahedron, angles 80 to 97°]", "Sc2": "1 P at 2.58 Å, 2 S at 2.59 Å, 2 Te at 2.93 Å and 3 Sc (1 at 3.43 and 2 at 3.47 Å) [ScPS₂Te₂ square pyramid]", "P": "6 Sc at 2.58 Å", "Te": "6 Sc (4 at 2.93 and 2 at 2.98 Å)", "S": "6 Sc (2 at 2.55 and 4 at 2.59 Å)"}, "lowest_mixture_of_other_formulas": [{"formula": "Sc2TeS", "space_group": "P6_3/mmc", "share_of_atoms": 0.373, "formation_energy_eV_per_atom": -1.759, "structure_is_by_analogy": true}, {"formula": "Sc2PTe", "space_group": "P6_3/mmc", "share_of_atoms": 0.267, "formation_energy_eV_per_atom": -1.615, "structure_is_by_analogy": true}, {"formula": "ScS", "space_group": "P6_3/mmc", "share_of_atoms": 0.213, "formation_energy_eV_per_atom": -2.123, "structure_is_by_analogy": true}, {"formula": "Sc8Te3", "space_group": "C2/m", "share_of_atoms": 0.147, "formation_energy_eV_per_atom": -0.761, "structure_is_from": "the Materials Project"}], "energy_above_that_mixture_meV_per_atom": 76}, "structure": {"cell": {"a": 7.645, "c": 19.636}, "sites": [["Sc", "6c", 0, 0, 0.2687], ["Sc", "18h", 0.166, 0.834, 0.0685], ["P", "3a", 0, 0, 0], ["Te", "9d", 0.5, 0, 0.5], ["S", "9e", 0.5, 0, 0]], "relaxed_in": "r²SCAN", "before_relaxation": {"source": "a calculated one from the Alexandria database", "space_group": "R-3m", "cell": {"a": 7.654, "c": 19.676}, "sites": [["Sc", "6c", 0, 0, 0.2688], ["Sc", "18h", 0.1656, 0.8344, 0.0685], ["P", "3a", 0, 0, 0], ["Te", "9d", 0.5, 0, 0.5], ["S", "9e", 0.5, 0, 0]]}}, "notes_on_the_results": {"notes": ["Through its 3 Te and 3 S, Sc1 shares edges with 12 Sc, and corners with 6 Sc (Sc–S/Te–Sc 180°). Through its 1 P, 2 Te and 2 S, Sc2 shares edges with 8 Sc, and corners with 9 Sc (Sc–S/Te/P–Sc 96 to 180°).", "No lower state came from starting with parallel spins."]}, "run_times": {"relaxation_and_ground_state": ["The learned potential PET-MAD, first guess at the structure, which DFT may not use (15 atoms): 16 s on 4 vCPUs (Intel Xeon).", "r²SCAN single point, 4 runs (15 atoms): from 11 s (3×3×3 k-mesh, spin-polarised) to 24 s (100 k-points, spin-polarised, light settings) on 4 vCPUs (Intel Xeon), summing to 68 s.", "r²SCAN single point (15 atoms, 320 k-points): 9 s on 16 vCPUs (AMD EPYC).", "r²SCAN relaxation (15 atoms, 5×5×5 k-mesh, 4 steps): 11 s on 16 vCPUs (AMD EPYC).", "r²SCAN single point with band energies (15 atoms, 5×5×5 k-mesh, bands at 101 k-points): 13 s on 16 vCPUs (AMD EPYC).", "r²SCAN single point with density of states (15 atoms, 4×4×4 k-mesh, 8×8×8 k-mesh for the density of states): 9 s on 16 vCPUs (AMD EPYC).", "r²SCAN+SOC single point with density of states (15 atoms, 4×4×4 k-mesh, 8×8×8 k-mesh for the density of states): 37 s on 16 vCPUs (AMD EPYC).", "Together these used 27 vCPU-minutes."]}}